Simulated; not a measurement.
{"property": "capture of carriers at a defect's level", "host": "silicon", "formula": "Si", "space_group": "Fd-3m", "defect": "Tl on a site of Si", "symbol": "Tl_Si", "level": "(0/-1)", "series": ["Capture at the levels of Tl_Si in silicon", "Capture at the (0/-1) level of Tl_Si in silicon, alone and with a neighbouring defect", "Capture at the (0/-1) level of defects on a site of Si in silicon", "Capture at the (0/-1) level of Tl on a group-IV site, in several hosts"], "method": "Every value is calculated by DFT, and not measured, in our plane-wave PAW DFT code. Each is under its method's name: the screened hybrid HSE06; DD-r²SCAN, which is r²SCAN with a share of 1/ε∞ = 0.089 of unscreened exact exchange; the middle-range hybrid HISS; or plain r²SCAN, whose gap is too narrow. The cell has 216 sites, on r²SCAN's lattice, with a shifted 2×2×2 k-mesh and smooth cutoffs centred on 300 eV (HSE06, DD-r²SCAN, HISS and r²SCAN). Each charge's start came from a search of many sites, shapes and spins in r²SCAN and HSE06. HSE06 relaxed those starts. To find two states that a downhill path joins, one charge's structure is then given the other charge and relaxed. Each method relaxed both states at those spins, and followed each along the line through the minima, with closed shells kept unpolarised. Lower electronic states were searched for at both minima's structures, and not at the other points. The points take a looser SCF tolerance than the default, which moved a test's energy by under 0.2 meV. Where the carrier leaves its orbital on the defect, the difference of the two curves is extended as a straight line. Levels have Kumagai and Oba's correction (Phys. Rev. B 89, 195205), and count from that method's own band edges. Cross-sections follow Alkauskas, Yan and Van de Walle (Phys. Rev. B 90, 075202), on each method's anharmonic curves. All take HSE06's electron–phonon coupling with the bands within 26 meV of the edge, uncorrected for the cell's charge, and a point charge's Sommerfeld factor at HSE06's harmonic mean mass. That analysis is by our own code. There is no spin–orbit coupling, dispersion term, vibrational entropy or narrowing of the gap by vibrations.", "lab_check": {"result": "This kind missed most of the marks that were set before it was compared with measurements. Only its levels passed. The figures are HSE06's, mostly for Si, Ge and GaN, and no gate oxide or silicon nitride was checked.", "levels": "Passed in HSE06 and DD-r²SCAN, and missed in the other two. 55 of 57 were found, and missed by 0.13 eV on average (10% of the gap), and by up to 0.67. DD-r²SCAN's missed by 0.13, HISS's by 0.18 and r²SCAN's by 0.28. Differences within a host missed by 0.14 eV, which is 90% of their mean size, though those over 0.2 eV had the right sign in 93% of pairs. The only three in oxides (Ga₂O₃ and ZnO) were all about 0.4 eV too shallow (34 to 71% of their depth). HSE06's gaps of GaN and AlN are 8% too narrow, and the other hybrids' 5 to 16% too wide. Oxides' gaps may be further off.", "relaxation_energies": "Missed. 20 were too large by 0.17 eV on average (53% of the measured mean), as an offset and not a factor, and the other hybrids' were larger still. In GaN about 0.07 eV of that comes from how the measured ones are defined. Changes within a host were good to 28%, and those over 0.1 eV had the right sign in 96% of pairs. Ten phonon energies were 37% too low, largely as they leave out the ions beyond the cell.", "light": "Missed. All 16 energies were too low, by 0.45 eV on average (17%; DD-r²SCAN's missed by 12% and HISS's by 11%) and by up to 1.3 in ZnO, though changes over 0.2 eV within a host all had the right sign. Ten widths in GaN were within 11% on average, but their order was unreliable.", "cross_sections": "Missed badly. 30 of 44 got a value. The 16 that release under three times their relaxation energy were off by a median factor of 10, and by up to 10⁵. The other 14 were off by a median factor of about 6,000, and by up to 10¹⁰ or more, nearly all too low, as were all 7 at attractive centres.", "barriers": "Missed. The cross-sections' own had a value for only 11, which missed by 0.02 eV on average, or as much as their size. Of the 16 classical barriers on the curves, 8 were under 0.1 eV, and the rest were 0.12 to 2.3 eV. So a high barrier or a small cross-section here doesn't show that the real capture is slow."}, "known_error": "A random sample, of 69 levels of 25 defects, was repeated in HSE06 in a cell about twice as large, at one k-point. In gaps over 2 eV the levels moved by 0.3% of the gap on average, the relaxation energies by 1.5% of their mean and the barriers by 5% of theirs. In narrower gaps those were 1.3%, 7% and 27%, the last mostly in a few cases. Cross-sections typically moved under twofold, but at worst by over 10⁵ (in Ge). By the later, fuller set of those repeats, about one in nine distances between the minima, and one in seven Huang–Rhys factors, moved by 10% or more. Searching 26 crossings in all coordinates changed their barriers by about 20% of their mean, and lowered 5 by over 0.1 eV. In a small cell, VASP's HSE06 repeated 172 sums of the two relaxation energies to 0.3% of their mean in the wider gaps, and to 0.5% in the narrower. In one more it ended in another electronic state, and was 55% higher. A barrier that rests on an extended curve is rough. Searching 47 defects again, with three times the random moves, found a state that was over 0.1 eV lower at 5 of their 154 stable charges (3%), all in oxides.", "definitions": "Q is the mass-weighted distance along the straight line from the higher charge's minimum (x = 0) to the lower's (x = 1). A charge's relaxation energy is its energy at the other's structure above its own minimum. Its phonon energy is from the cell's curvature along Q about that minimum, and its Huang–Rhys factor counts the phonons in its relaxation. A barrier on the curves is the least classical energy at which the two states meet, with the carrier at its band's edge. Tunnelling or a crossing off the line can make a real activation energy far lower, and a repulsive centre's field adds to it. Marcus's is (released − λ)²/4λ, for the mean relaxation energy λ, where the two are within twofold. A capture is inverted if it releases more than the final charge's relaxation energy. Light's energies are vertical ones, between the level and that band's edge. They're given where they lie in the gap and both charges keep the carrier on the defect, and don't show that it glows. A width is at half height, for a Gaussian. It takes one vibration along the line for all those in the cell, and so is narrower than they would give wherever soft and stiff ones both take part. A cross-section is for direct capture by many phonons alone, into one final structure, and is the coefficient over √(3kT/m), with the density-of-states mass. It leaves out capture through excited or hydrogen-like states, other vibrations, Auger capture and light, so a real one can be far larger. The carrier is taken to be in its band, though many oxides trap holes by themselves. A host's atom between the sites, with an empty site beside it, has sometimes just swung aside by about 1 Å, with its bonds whole. A small v is a vacancy.", "band_gap_eV": {"HSE06": 1.14, "DD-r²SCAN": 1.15, "HISS": 1.42, "r²SCAN": 0.77}, "level_above_valence_band_eV": {"HSE06": 0.19, "DD-r²SCAN": 0.2, "HISS": 0.3}, "distance_between_the_minima_u½Å": {"HSE06": 1.67, "DD-r²SCAN": 1.57, "HISS": 1.98}, "longest_move_of_an_atom_Å": {"HSE06": 0.09, "DD-r²SCAN": 0.09, "HISS": 0.12}, "states": [{"charge": 0, "net_spin_μB": 1, "structure_in_HSE06": "One Tl lies on a 4-fold site of Si, with 4 Si at 2.53 to 2.67 Å.", "relaxation_is_a_rough_one_from_an_extended_curve_in": "HSE06, DD-r²SCAN and HISS", "relaxation_energy_eV": {"HISS": 0.15}, "phonon_energy_meV": {"HSE06": 18, "DD-r²SCAN": 17, "HISS": 17}, "Huang_Rhys_factor": {"HSE06": 3.5, "DD-r²SCAN": 2.7, "HISS": 8.6}}, {"charge": -1, "net_spin_μB": 0, "structure_in_HSE06": "One Tl lies on a 4-fold site of Si, with 4 Si at 2.53 Å.", "relaxation_energy_eV": {"HSE06": 0.14, "DD-r²SCAN": 0.13, "HISS": 0.2}, "phonon_energy_meV": {"HSE06": 21, "DD-r²SCAN": 21, "HISS": 22}, "Huang_Rhys_factor": {"HSE06": 6.6, "DD-r²SCAN": 5.9, "HISS": 9.0}}], "electron_capture": {"reaction": "Tl_Si(0) + e⁻ → Tl_Si(-1)", "centre": "neutral", "energy_released_eV": {"HSE06": 0.95, "DD-r²SCAN": 0.94, "HISS": 1.12}, "barrier_rests_on_an_extended_curve_in": "HSE06 and DD-r²SCAN", "barrier_on_the_curves_eV": {"HSE06": 0.93, "DD-r²SCAN": 0.99, "HISS": 1.07}, "Marcus's_barrier_eV": {"HISS": 1.3}, "emitted_light_eV": {"HSE06": 0.81, "DD-r²SCAN": 0.82, "HISS": 0.93}, "its_width_at_0_K_eV": {"HSE06": 0.13, "DD-r²SCAN": 0.13, "HISS": 0.15}, "doubts_on_the_cross_section": "In HSE06 the capture releases over three times its relaxation energy, where one vibration gives far too little, and other routes usually take over.", "direct_multiphonon_cross_section_at_300_K_cm²": {"HSE06": "under 1e-24", "DD-r²SCAN": "under 1e-24", "HISS": "under 1e-24"}, "in_HSE06": {"coupling_eV_per_u½Å": 0.0026, "coupling_taken_at": "Tl_Si(0)", "Sommerfeld_factor_at_300_K": 1.0}}, "hole_capture": {"reaction": "Tl_Si(-1) + h⁺ → Tl_Si(0)", "centre": "attractive", "energy_released_eV": {"HSE06": 0.19, "DD-r²SCAN": 0.2, "HISS": 0.3}, "barrier_rests_on_an_extended_curve_in": "HSE06, DD-r²SCAN and HISS", "barrier_on_the_curves_eV": {"HISS": 0.05}, "Marcus's_barrier_eV": {"HISS": 0.02}, "absorbed_light_that_frees_the_carrier_eV": {"HSE06": 0.33, "DD-r²SCAN": 0.33, "HISS": 0.49}, "doubts_on_the_cross_section": "In HSE06 the capture releases over three times its relaxation energy, where one vibration gives far too little, and other routes usually take over. A value over 7.5e-14 cm² passes what s-wave scattering allows at 300 K, so it only shows that the capture is very fast.", "direct_multiphonon_cross_section_at_300_K_cm²": {"HISS": 2.6e-13}, "its_range_among_the_hybrids_in_decades": 1.5}, "agreement_between_methods": {"the_level_lies": {"in the gap's lower half": "HSE06, DD-r²SCAN and HISS"}, "the_lower_barrier_on_the_curves_is": {"the hole's": "HSE06, DD-r²SCAN and HISS"}, "the_electron's_capture_is": {"inverted": "HSE06, DD-r²SCAN and HISS"}, "the_hole's_capture_is": {"inverted": "HSE06, DD-r²SCAN and HISS"}, "range_of_λ_among_the_hybrids_as_percent_of_its_mean": 72}, "atoms_in_HSE06": {"orbital_that_takes_the_carrier": "By Löwdin's projections at x = 0.5 and one k-point, which can make like atoms differ, it has 19% on Si4 (mostly p) and 12% on Tl1 (mostly p), and 19% on the half of the atoms that is furthest from the defect.", "bonds_and_near_distances_that_change_most_Å_from_0_to_-1": ["Si4–Tl1 2.674 → 2.528", "Si10–Si7 2.365 → 2.341", "Si8–Si11 2.365 → 2.341", "Si12–Si9 2.365 → 2.341", "Si5–Si3 2.350 → 2.328", "Si1–Si6 2.350 → 2.328"], "columns": "atom | place at x = 0, in Å from the defect's middle | move to x = 1, in Å | moments at x = 0 and 1, in μB", "nearest_atoms": ["Tl1 | 0.00 0.00 0.00 | 0.05 -0.05 -0.05 | 0.14 0.00", "Si1 | 1.57 1.40 1.40 | -0.06 0.00 0.00 | 0.03 0.00", "Si2 | -1.40 -1.57 1.40 | 0.00 0.05 0.00 | 0.03 0.00", "Si3 | -1.40 1.40 -1.57 | 0.00 0.00 0.06 | 0.03 0.00", "Si4 | 1.54 -1.54 -1.54 | -0.03 0.03 0.03 | 0.22 0.00", "Si5 | -2.69 2.69 -0.07 | -0.01 0.01 0.00 | 0.02 0.00", "Si6 | 0.07 2.69 2.69 | 0.00 0.01 0.01 | 0.02 0.00", "Si7 | 2.80 -0.03 -2.80 | 0.01 -0.04 -0.01 | 0.03 0.00", "Si8 | 2.80 -2.80 -0.03 | 0.01 -0.01 -0.04 | 0.03 0.00", "Si9 | 0.03 -2.80 -2.80 | 0.04 -0.01 -0.01 | 0.03 0.00", "Si10 | 4.15 -1.41 -4.15 | 0.01 0.00 -0.01 | 0.03 0.00", "Si11 | 4.15 -4.15 -1.41 | 0.01 -0.01 0.00 | 0.03 0.00", "Si12 | 1.41 -4.15 -4.15 | 0.00 -0.01 -0.01 | 0.03 0.00"]}, "curves_in_HSE06": {"columns": "x | Q in u½Å | the cell's energy in eV above its own minimum, of Tl_Si(0) | of Tl_Si(-1). Brackets mark a point that the curve leaves out, as one charge's electrons are changing their state there or before it, and a dash one that wasn't obtained.", "points": ["-5.31 | -8.86 | 2.578 | (3.699)", "-3.82 | -6.38 | 1.385 | (2.427)", "-2.46 | -4.11 | 0.592 | 1.392", "-1.18 | -1.96 | 0.138 | 0.606", "0.00 | 0.00 | 0.000 | 0.141", "0.25 | 0.42 | 0.006 | 0.081", "0.50 | 0.83 | 0.025 | 0.037", "0.75 | 1.25 | 0.035 | 0.009", "1.00 | 1.67 | (0.059) | 0.000", "1.97 | 3.29 | (0.211) | 0.160", "2.84 | 4.75 | – | 0.638", "3.64 | 6.07 | – | 1.443", "4.39 | 7.33 | – | 2.652"]}, "host_crystal": {"primitive_cell_Å": ["0.0000 2.7221 -2.7221", "-2.7221 -2.7221 0.0000", "0.0000 2.7221 2.7221"], "supercell_matrix": [[-3, -6, -3], [-3, 0, 3], [-3, 0, -3]], "nearest_image_Å": 16.3, "means_over_directions_in_HSE06": {"optical_permittivity": 11.22, "static_permittivity": 11.2}, "masses_of_one_band_and_valley_in_HSE06": {"electron": {"density_of_states": 0.32, "harmonic_mean": 0.26}, "hole": {"density_of_states": 0.57, "harmonic_mean": 0.22}}}, "notes_on_the_results": {"notes_with_values_in_HSE06_unless_they_name_another_method": ["In r²SCAN a carrier spread over the cell on relaxing, so there are no values."]}, "run_times": ["HSE06 relaxation and search for lower electronic states in our DFT code, 3 runs (216 atoms): 27 to 40 s each on one H200.", "HSE06 in our DFT code: both charges' relaxations, the points of both curves, and the searches for lower electronic states (216 atoms): 301 s on one H200.", "HSE06 relaxation of the perfect supercell, and band edges in the primitive cell, in our DFT code (216 atoms): 23 s on one H200.", "HSE06 electron–phonon couplings with the band edges in our DFT code (216 atoms): 203 s on one H200.", "DD-r²SCAN in our DFT code: both charges' relaxations, the points of both curves, and the searches for lower electronic states (216 atoms): 371 s on one H200.", "DD-r²SCAN relaxation of the perfect supercell, and band edges in the primitive cell, in our DFT code (216 atoms): 19 s on one H200.", "HISS in our DFT code: both charges' relaxations, the points of both curves, and the searches for lower electronic states (216 atoms): 333 s on one H200.", "HISS relaxation of the perfect supercell, and band edges in the primitive cell, in our DFT code (216 atoms): 29 s on one H100.", "r²SCAN in our DFT code: both charges' relaxations, the points of both curves, and the searches for lower electronic states (216 atoms): 1,700 s on 32 vCPUs (AMD EPYC).", "r²SCAN relaxation of the perfect supercell, and band edges in the primitive cell, in our DFT code (216 atoms): 36 s on 32 vCPUs (AMD EPYC)."]}